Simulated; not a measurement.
{"step": "O–H → H on another O, sought towards the channel's middle, in a cell of charge +1", "site": "one of the stack's own O atoms", "place": "1.5 Å into the amorphous InGaZnO₄ from interface 1, amorphous InGaZnO₄ under amorphous Al₂O₃", "stack": "amorphous Al₂O₃ on amorphous InGaZnO₄", "series": ["a proton's hop in amorphous InGaZnO₄, towards the channel's middle, in a stack of amorphous Al₂O₃ on amorphous InGaZnO₄, by its depth at interface 1, amorphous InGaZnO₄ under amorphous Al₂O₃"], "model": "The clean cell has 270 atoms and is 11.0 × 11.0 Å in the plane. It repeats 14 Å of amorphous InGaZnO₄ and 11 Å of amorphous Al₂O₃, with no vacuum. The periodic stack has 14 Å of amorphous InGaZnO₄ and 11 Å of amorphous Al₂O₃, with two abrupt interfaces and no hydrogen. Both glasses were melted and quenched together, with walls to keep their cations from mixing, on the learned potential NEP89, and then annealed on the learned potential PET-MAD, while a restraint kept the layers from polarising along the normal. This one was chosen from 8 that r²SCAN relaxed, by their energies, gaps, built-in fields and odd coordinations. r²SCAN aged it by keeping whichever of 630 local disturbances lowered it, and relaxed its atoms and its period at a fixed area. The disorder of so small a cell leaves a built-in field of about 0.4 V/nm in the amorphous InGaZnO₄, in r²SCAN. It is one model of many possible local structures.", "method": "Plane-wave PAW DFT in our DFT code, with waves that fade out about a cutoff of 510 eV and end at 561, the one k-point (¼, ¼, ¼) and 0.01 eV of Gaussian smearing. A model of springs sketched routes for this step, with its possible partners and the sides from which they meet. A learned potential followed those, and proposed 3 routes. The meta-GGA r²SCAN took a single point at each one's top, and relaxed the ends of each, with all atoms free in a fixed lattice. It ran a climbing-image nudged elastic band of five inner images on 2 of them, and the one with about the lowest top is given, with a preference for the named bonds and for low ends. The screened hybrid HSE06 then relaxed that route's ends and band again. The values in the double range-separated hybrid HISS are single points on HSE06's structures. A charge's periodic images are removed by this study's own solution of Komsa and Pasquarello's model for layered dielectrics. A band edge is the bulk's in the same functional, lined up by the potential in its layer. Every functional's start, top and end were solved with a search for lower electronic states. This is one step at one site of one model, and another mechanism can be lower. The energies have no vibrations, tunnelling or temperature.", "known_errors": "Against 10 measured activation energies of H₂'s reaction with dangling bonds and of the H's loss, with zero-point terms, HSE06 was 0.35 eV off on average (16% of their size). That missed our marks, but beat predicting no change between like cases. The others' mean misses were: HISS 0.36 eV (17%), r²SCAN 0.39 eV (18%). At the Si and Ge of a channel, its barriers counted from H₂ in the gas were on average 0.33 eV too low (21%), and its energies to free an H atom 0.48 eV too high (18%). Some of the measured barriers count from H₂ dissolved in the oxide, which could move that first error by 0.1 eV (6%) either way. Those are all in Si, SiGe, SiC or SiO₂, and no other material's, passivant's or step's energy was checked. In 162 cases drawn at random, a wider search from another seed found a top over 0.1 eV lower in r²SCAN for 11, by up to 1.05 eV (65% of its barrier). In 124 cases, VASP's r²SCAN barrier on the same structures differed by 0.01 eV on average (0.9%).", "conventions": "The reaction energy is the end's less the start's. Each is this route's own local minimum, with the reactants or the products side by side, and their lowest form can lie well under it. Atoms keep their numbers in the clean stack, but for added ones and the site's own H, which follow those, and z runs across the layers. Each near atom is given in one periodic image, so a bond may cross the cell's edge. An IAO charge is an atom's charge in our DFT code's intrinsic atomic orbitals. This thin cell's gap is wider than the bulk's, so it can hold a carrier on atoms that it would leave in a thick layer.", "bonds_in_HSE06": {"broken": ["In36–O70", "O117–H271"], "formed": ["O70–H271"]}, "barrier_eV": {"HSE06": 0.64, "HISS": 0.63, "r²SCAN": 0.73}, "reverse_barrier_eV": {"HSE06": 0.21, "HISS": 0.15, "r²SCAN": 0.32}, "reaction_energy_eV": {"HSE06": 0.43, "HISS": 0.48, "r²SCAN": 0.41}, "agreement_of_the_functionals": {"spread_of_the_barrier": "0.10 eV, or 16% of HSE06's barrier", "all_give_the_reaction_energy_one_sign": true}, "paths": {"HSE06": {"distance_along_it_angstrom": [0.0, 0.96, 2.0, 2.88, 3.55, 4.27, 5.01], "uncorrected_energy_eV": [0.0, 0.22, 0.3, 0.72, 0.56, 0.46, 0.46], "lengths_angstrom": {"In36–O70": [2.4, 2.94, 3.26, 3.43, 3.35, 3.3, 3.16], "O70–H271": [2.96, 2.48, 1.79, 1.12, 0.98, 0.97, 0.97], "O117–H271": [0.96, 0.96, 0.98, 1.33, 1.83, 2.22, 2.31]}}, "r²SCAN": {"distance_along_it_angstrom": [0.0, 0.81, 1.68, 2.39, 2.99, 3.65, 4.18], "uncorrected_energy_eV": [0.0, 0.17, 0.44, 0.8, 0.61, 0.48, 0.44], "lengths_angstrom": {"In36–O70": [2.37, 2.74, 3.19, 3.41, 3.33, 3.26, 3.15], "O70–H271": [2.97, 2.47, 1.84, 1.15, 0.99, 0.97, 0.97], "O117–H271": [0.97, 0.96, 0.98, 1.31, 1.8, 2.19, 2.32]}}}, "hydrogen's_vibrations_in_r²SCAN": {"moving_atoms_with_all_others_held": ["H271"], "harmonic_modes_per_cm": {"start": [791, 801, 3570], "top": ["770i", 1390, 1534], "end": [792, 876, 3502]}, "zero_point_energy_to_add_eV": {"barrier": {"H": -0.139, "D": -0.098}, "reverse_barrier": {"H": -0.139, "D": -0.099}, "reaction_energy": {"H": 0.001, "D": 0.0}}}, "rates": {"about": "Estimates as (kT/h) exp(−barrier/kT), with any zero-point term above, and with no entropy or tunnelling. They are for atoms that already lie as at that end, so the supply of a reactant isn't in them. A barrier under 0.15 eV has none, nor has a path with no top between its ends, or an end that is held or that lies over a dip. The isotope ratio is from the harmonic partition functions of the modes above. An error of 0.1 eV is a factor of 18 at 125 °C, and of 6 at 400 °C.", "forward at 125 °C": {"log10_per_second": {"HSE06": 6.6, "HISS": 6.7, "r²SCAN": 5.4}, "spread_in_decades": 1.3, "rate_over_that_with_D_for_every_moving_H": 3.7}, "forward at 400 °C": {"log10_per_second": {"HSE06": 9.4, "HISS": 9.5, "r²SCAN": 8.7}, "spread_in_decades": 0.8, "rate_over_that_with_D_for_every_moving_H": 2.4}, "reverse at 125 °C": {"log10_per_second": {"r²SCAN": 10.6}, "rate_over_that_with_D_for_every_moving_H": 3.7}, "reverse at 400 °C": {"log10_per_second": {"r²SCAN": 11.8}, "rate_over_that_with_D_for_every_moving_H": 2.4}}, "electrons_in_HSE06": {"gap of amorphous InGaZnO₄, eV": 2.62, "start": {"iao_charges": {"H271": 0.37, "O70": -0.95, "O117": -0.71}}, "top": {"iao_charges": {"H271": 0.37, "O70": -0.88, "O117": -0.82}}, "end": {"iao_charges": {"H271": 0.4, "O70": -0.84, "O117": -0.83}}}, "ends_in_HSE06": {"start": [{"atom": "H271", "bonds_angstrom": {"O117": 0.963}}, {"atom": "O70", "bonds_angstrom": {"Zn43": 1.981, "In31": 2.07, "In39": 2.133, "In36": 2.403}, "bond_angles_degrees": [91.0, 92.8, 96.7, 114.2, 117.8, 126.9]}, {"atom": "O117", "bonds_angstrom": {"H271": 0.963, "Ga8": 1.927, "In25": 2.31}, "bond_angles_degrees": [105.3, 106.0, 112.3]}], "end": [{"atom": "H271", "bonds_angstrom": {"O70": 0.97}}, {"atom": "O70", "bonds_angstrom": {"H271": 0.97, "Zn43": 2.086, "In39": 2.194, "In31": 2.259}, "bond_angles_degrees": [88.0, 102.7, 104.2, 108.3, 123.2, 123.4]}, {"atom": "O117", "bonds_angstrom": {"Ga8": 1.859, "In25": 2.174, "In31": 2.239}, "bond_angles_degrees": [103.7, 109.2, 113.3]}]}, "near_atoms_in_HSE06_angstrom": {"start": {"H271": [1.04, -0.74, 0.38], "O70": [-0.85, 0.57, -1.48], "O117": [1.25, 0.13, 0.75], "In31": [0.18, 2.06, -0.48], "In39": [0.37, -1.01, -2.21], "O106": [-1.17, 1.22, 1.7], "O102": [0.75, -2.45, -0.66], "In25": [0.27, 0.17, 2.84], "Zn43": [-2.82, 0.31, -1.52], "Ga8": [3.14, 0.36, 1.04], "O218": [1.95, 0.25, -2.42], "Ga7": [0.77, -3.08, 1.11], "O225": [0.5, -1.96, 2.54], "O130": [1.94, 2.71, 0.22], "Ga11": [-3.03, 1.08, 1.62], "O193": [-3.7, 0.27, 0.16], "O206": [0.42, 2.94, -2.48], "O261": [-0.57, -0.46, -3.99], "O204": [2.98, 1.59, 2.3], "O83": [3.58, -1.19, 1.87], "O253": [4.26, 0.51, -0.37], "O104": [-3.29, -1.53, -2.3], "O245": [-2.9, 0.99, -3.41], "In36": [-0.91, 1.67, -3.62]}, "top, those over 0.1 Å from the start": {"H271": [0.0, 0.0, 0.0], "O70": [-0.65, 0.22, -0.89], "O117": [1.05, 0.06, 0.81], "In31": [0.15, 2.18, -0.55], "In39": [0.54, -1.07, -2.13], "O106": [-1.27, 1.26, 1.81], "O102": [0.78, -2.58, -0.71], "Zn43": [-2.65, 0.2, -1.36], "Ga8": [2.89, 0.33, 0.99], "O218": [2.07, 0.2, -2.47], "Ga7": [0.77, -2.97, 1.11], "O225": [0.44, -2.0, 2.61], "Ga11": [-3.11, 1.12, 1.67], "O206": [0.29, 2.78, -2.57], "O261": [-0.47, -0.45, -3.8], "O253": [4.15, 0.55, -0.33], "O104": [-3.16, -1.51, -2.34], "O245": [-2.77, 1.16, -3.03], "In36": [-1.01, 1.68, -3.97]}, "end, those over 0.1 Å from the start": {"H271": [-1.01, -0.1, -0.1], "O70": [-0.99, 0.19, -1.03], "O117": [1.11, 0.21, 0.74], "In31": [0.25, 1.96, -0.37], "In39": [0.43, -1.09, -2.11], "O102": [0.76, -2.59, -0.73], "Zn43": [-3.01, 0.32, -1.52], "Ga8": [2.95, 0.35, 1.01], "O130": [1.97, 2.8, 0.2], "Ga11": [-3.12, 1.12, 1.65], "O193": [-3.8, 0.29, 0.2], "O206": [0.28, 2.7, -2.43], "O261": [-0.56, -0.43, -3.82], "In36": [-0.98, 1.68, -3.82]}}, "other_routes_in_r²SCAN": ["Its top lies 0.05 eV over the given one's."], "run_times": ["r²SCAN relaxation in our DFT code (270 atoms): 71 s on 16 vCPUs (AMD EPYC).", "r²SCAN single point with a search for lower states in our DFT code, 4 runs (270 to 271 atoms): 130 to 148 s each on 16 vCPUs (AMD EPYC).", "sketches of the reaction's routes from a model of springs: 3 s on 2 vCPUs (Intel Xeon).", "searches for saddles and their ends with a learned potential, and not DFT (271 atoms): 13 s on one shared H100.", "r²SCAN single point in our DFT code, 3 runs (271 atoms): 39 to 45 s each on 16 vCPUs (AMD EPYC).", "r²SCAN relaxation of a reaction's end in our DFT code, 6 runs (271 atoms): 67 to 112 s each on 16 vCPUs (AMD EPYC).", "r²SCAN elastic band in our DFT code, 2 runs (271 atoms): 603 to 615 s each on 16 vCPUs (AMD EPYC).", "HSE06 relaxation in our DFT code (270 atoms): 19 s on one H200.", "HSE06 single point with a search for lower states in our DFT code, 2 runs (270 to 271 atoms): 35 s each on one H200.", "HSE06 relaxation of a reaction's end in our DFT code (271 atoms): 17 s on one H100.", "HSE06 relaxation of a reaction's end in our DFT code (271 atoms): 12 s on one H200.", "HSE06 elastic band in our DFT code (271 atoms): 107 s on one H200.", "HSE06 single point with a search for lower states in our DFT code, 2 runs (271 atoms): 39 to 42 s each on one H100.", "HISS single point with a search for lower states in our DFT code, 3 runs (271 atoms): 50 to 64 s each on one H200.", "HISS single point with a search for lower states in our DFT code (270 atoms): 63 s on one H100.", "r²SCAN displacements of hydrogen in our DFT code, 3 runs (271 atoms): 137 to 195 s each on 16 vCPUs (AMD EPYC)."]}